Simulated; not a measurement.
{"formula": "BaNiCo2F8", "space_group": "P-1", "property": "Bader charges", "method": {"name": "r²SCAN+U (U = 2.4 eV on Ni and 2.3 eV on Co), with Bader's analysis of the density", "program": "our DFT code", "known_error": "In our tests on over 100 crystals, our DFT code's and VASP's mean charges of an element differed by 0.01 e in the median, and by about 0.3 e at most, in perchlorates, where our DFT code's match a calculation with all the electrons."}, "notes": ["A Bader charge is not an oxidation state: in a salt it's usually smaller, and in an alloy it also counts how the atoms share the space.", "Our own script averages the atoms' charges, and gives any maximum of the density on a bond between two like atoms of a non-metal or metalloid to those atoms.", "The remaining notes are on the crystal's structure and ground state.", "In our tests on five chlorides and bromides, the gap in r²SCAN with a U was up to 1.5 eV too narrow. We have tested no fluoride, whose gap may be several eV too narrow.", "r²SCAN+U can choose the wrong magnetic order, or give one to a crystal that really has none."], "values": {"mean_charges_e": {"Ba": 1.74, "Ni": 1.51, "Co": 1.53, "F": -0.79}, "mean_basin_volumes_Å3": {"Ba": 25.0, "Ni": 9.0, "Co": 11.1, "F": 14.0}}, "structure": {"cell": {"a": 4.466, "b": 4.938, "c": 7.733, "alpha": 94.24, "beta": 93.21, "gamma": 92.62}, "sites": [["Ba", "1a", 0, 0, 0], ["Ni", "1b", 0, 0, 0.5], ["Co", "2i", 0.4807, 0.5303, 0.6927], ["F", "2i", 0.1384, 0.2361, 0.3182], ["F", "2i", 0.1827, 0.2318, 0.7131], ["F", "2i", 0.3369, 0.7326, 0.4866], ["F", "2i", 0.454, 0.7275, 0.9175]], "relaxed_in": "r²SCAN+U (U = 2.4 eV on Ni and 2.3 eV on Co)", "starting_structure": "a calculated one from the Alexandria database"}, "ground_state": {"method": "r²SCAN+U", "program": "our DFT code", "energy_above_hull_meV_per_atom": 107, "magnetic_order": "antiferromagnetic"}, "run_times": {"this_property": ["Our DFT code, r²SCAN+U single point with Bader charges (24 atoms, 112 k-points, spin-polarised): 53 s on 16 vCPUs (AMD EPYC)."]}}